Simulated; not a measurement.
{"formula": "Ho2MgSe4", "space_group": "Fd-3m", "property": "relaxed structure and formation energy", "method": {"name": "r²SCAN+rVV10", "program": "our DFT code", "known_error": "On compounds with a large volume per atom in our tests, it missed measured formation enthalpies by 0.06 eV per atom and volumes by 1.7% on average. Its competing phases and elements may have used any of our builds. Put on one zero, their energies agreed within 0.13 meV per atom in nine of ten, but about one magnetic run in fifty ended in another state."}, "notes": ["A learned potential took the relaxation's first steps, and DFT finished it. No distortion of lower symmetry was looked for, except any that an order of spins or orbitals brings, so the crystal may be unstable against one.", "The hull is built from a list of measured and predicted phases of these elements, in the same method. Most of those were relaxed by a learned potential and then loosely by DFT, which in a few left the potential's cell as it was.", "Ho is calculated as trivalent, with its 4f electrons held in the core, so their moment and levels are left out. Its PAW file is pslibrary's, regenerated with an added f projector that was set by agreement with VASP.", "Holding 4f in the core leaves false steps in formation energy from one lanthanide to the next. The energy above the hull mostly cancels these steps. A frozen 4f shell overstates the lanthanides' contraction. In our r²SCAN tests against measured cells, insulators' volumes were typically 2% too large with Pr or Nd and 1 to 2% too small with Dy to Tm, against 0.5% too large with Y, La or Lu.", "The gap in r²SCAN+rVV10 is typically 20 to 30% too narrow, by our tests."], "values": {"formation_energy_eV_per_atom": -1.98, "energy_above_hull_meV_per_atom": 6, "band_gap_eV": 1.76, "gap_is_direct": true, "least_direct_gap_eV": 1.76, "density_g_per_cm3": 5.81, "volume_Å3_per_atom": 27.34, "magnetic_order_without_4f_moments": "none", "dimensions_of_bonding": 3, "is_polar": false, "nearest_neighbours_Å": {"Mg–Se": 2.59, "Ho–Se": 2.83}, "neighbours": {"Ho": "6 Se at 2.83 Å [HoSe₆ octahedron]", "Mg": "4 Se at 2.59 Å [MgSe₄ tetrahedron]", "Se": "1 Mg at 2.59 Å and 3 Ho at 2.83 Å"}, "lowest_mixture_of_other_formulas": [{"formula": "Ho2Se3", "space_group": "Fddd", "share_of_atoms": 0.714, "formation_energy_eV_per_atom": -2.192, "structure_is_from": "the Materials Project"}, {"formula": "MgSe", "space_group": "Fm-3m", "share_of_atoms": 0.286, "formation_energy_eV_per_atom": -1.473, "structure_is_from": "the Materials Project"}], "energy_above_that_mixture_meV_per_atom": 6}, "structure": {"origin_choice": 2, "cell": {"a": 11.526}, "sites": [["Ho", "16c", 0, 0, 0], ["Mg", "8b", 0.375, 0.375, 0.375], ["Se", "32e", 0.2455, 0.2455, 0.2455]], "relaxed_in": "r²SCAN+rVV10", "before_relaxation": {"source": "a calculated one from the Materials Project", "space_group": "Fd-3m", "origin_choice": 2, "cell": {"a": 11.578}, "sites": [["Ho", "16c", 0, 0, 0], ["Mg", "8b", 0.375, 0.375, 0.375], ["Se", "32e", 0.2453, 0.2453, 0.2453]]}}, "notes_on_the_results": {"notes": ["Through its 6 Se, Ho shares edges with 6 Ho, and corners with 6 Mg. Through its 4 Se, Mg shares corners with 12 Ho.", "The formation energy is relative to hcp Ho (taken without spin, though weak 5d moments would lower that metal by about 20 meV per atom in r²SCAN with 4f frozen), hcp Mg and trigonal Se.", "Learned potentials relaxed some other structures of this formula and put them higher, and DFT didn't calculate them, so one may still be lower. The nearest are in space groups Pca2_1 and Pnma, and are estimated to lie about 5 and 20 meV per atom higher.", "The relaxed crystal is itself among the listed phases, one from the Materials Project, and the Materials Project or the COD lists a sample in its space group.", "No moments survive from a start with parallel spins.", "The band gap is direct, at Γ."]}, "run_times": {"relaxation_and_ground_state": ["The learned potential PET-OMat, first guess at the structure, which DFT may not use (14 atoms): 7 s on 4 vCPUs (AMD EPYC).", "Our DFT code, r²SCAN+rVV10 single point, 2 runs (14 atoms): 10 s (5×5×5 k-mesh) and 13 s (3×3×3 k-mesh, spin-polarised) on 4 vCPUs (AMD EPYC).", "Our DFT code, r²SCAN+rVV10 relaxation (14 atoms, 3×3×3 k-mesh, 4 steps): 15 s on 4 vCPUs (AMD EPYC).", "Our DFT code, r²SCAN+rVV10 single point with band energies, 2 runs (14 atoms, 3×3×3 k-mesh): 9 s (bands at 2 k-points) and 17 s (bands at 22 k-points) on 4 vCPUs (AMD EPYC).", "Together these used 4.7 vCPU-minutes."]}}